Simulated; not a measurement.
{"formula": "Pd5Bi2Se2", "space_group": "C2/m", "property": "Bader charges", "method": {"name": "r²SCAN, with Bader's analysis of the density", "program": "our DFT code", "known_error": "In our tests on over 100 crystals, our DFT code's and VASP's mean charges of an element differed by 0.01 e in the median, and by about 0.3 e at most, in perchlorates, where our DFT code's match a calculation with all the electrons."}, "notes": ["Sites are numbered by element in the order of the structure's list, and are given only where an element's atoms differ by 0.05 e or more.", "A Bader charge is not an oxidation state: in a salt it's usually smaller, and in an alloy it also counts how the atoms share the space.", "Our own script averages the atoms' charges, and gives any maximum of the density on a bond between two like atoms of a non-metal or metalloid to those atoms.", "Electrons between the atoms, as in an electride, count as an atom's unless the density has a maximum there.", "The values leave out spin–orbit coupling."], "values": {"mean_charges_e": {"Pd": -0.14, "Bi": 0.66, "Se": -0.31}, "charges_of_unlike_sites_e": {"Pd1": -0.28, "Pd2": -0.15, "Pd3": -0.07}, "mean_basin_volumes_Å3": {"Pd": 18.7, "Bi": 27.9, "Se": 26.6}}, "structure": {"cell": {"a": 14.827, "b": 3.898, "c": 7.449, "beta": 109.92}, "sites": [["Pd", "2a", 0, 0, 0], ["Pd", "4i", 0.0589, 0, 0.3925], ["Pd", "4i", 0.4231, 0, 0.1709], ["Bi", "4i", 0.3659, 0, 0.7747], ["Se", "4i", 0.1515, 0, 0.7327]], "relaxed_in": "r²SCAN", "starting_structure": "a calculated one from the Alexandria database"}, "ground_state": {"method": "r²SCAN", "program": "our DFT code", "energy_above_hull_meV_per_atom": 82, "magnetic_order": "none"}, "run_times": {"this_property": ["Our DFT code, r²SCAN single point with Bader charges (9 atoms, 480 k-points): 32 s on 16 vCPUs (Intel Xeon)."]}}